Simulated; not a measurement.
{"formula": "AgCN4H4", "space_group": "P-1", "property": "phonon spectrum", "method": {"name": "harmonic phonons by finite displacements in r²SCAN+rVV10", "program": "The DFT code for the forces and phonopy 4.13 for the interpolation, with our own scripts for the force constants and sums", "known_error": "In our tests of r²SCAN on insulators without moments, the highest optical frequency at Γ, without any longitudinal shift, was typically 1.3% from the measured one (91 crystals) and the entropy at 298 K 1.2% (62), with nine in ten within about 6 and 4%, but one soft polar mode was 30% too low."}, "notes": ["The force constants are from frozen waves at 8 distinct wavevectors, on a superlattice that is at least 11 Å across.", "The LO–TO splitting is from Born charges and ε∞ found by perturbation theory with r²SCAN.", "The optical frequencies at Γ are without the shift of the longitudinal modes.", "The sums over the modes are given whether or not the crystal survives to each temperature, and leave out anharmonicity and thermal expansion.", "An instability between the calculated wavevectors could be missed, as could a weak one to a uniform strain.", "The Debye temperature is that of a Debye spectrum with the same mean frequency, and can lie far from the usual one, which rests on the sound waves.", "The dispersion's lines are in the reciprocal axes of the conventional cell, and run from Γ up to the wave that doubles the primitive cell. A point with * is interpolated, which is least sure for the lowest branches, and can make a real mode imaginary. At ζ = 0 the longitudinal modes have their shift for that direction.", "Wavevectors q are in the reciprocal axes of the conventional cell.", "The remaining notes are on the crystal's structure and ground state.", "r²SCAN makes azides too stable beside N₂. So an azide can seem stable though the real one would release energy by giving off N₂.", "The gap in r²SCAN+rVV10 is typically 20 to 30% too narrow, by our tests."], "caution": "The crystal's structure or ground state is in some doubt; see the notes after the results.", "structure": {"cell": {"a": 5.626, "b": 5.937, "c": 6.31, "alpha": 67.57, "beta": 73.72, "gamma": 86.89}, "sites": [["Ag", "2i", 0.0712, 0.0669, 0.2413], ["C", "2i", 0.3853, 0.5728, -0.0003], ["N", "2i", 0.1774, 0.4392, 0.2069], ["N", "2i", 0.2057, 0.1759, 0.7732], ["N", "2i", 0.3639, 0.788, 0.4105], ["N", "2i", 0.4222, 0.1913, 0.679], ["H", "2i", 0.0248, 0.5406, 0.2036], ["H", "2i", 0.2163, 0.4263, 0.3593], ["H", "2i", 0.3322, 0.6063, 0.8366], ["H", "2i", 0.4268, 0.7516, -0.0008]], "relaxed_in": "r²SCAN+rVV10", "starting_structure": "a measured one from the Crystallography Open Database"}, "values": {"has_imaginary_modes": false, "highest_frequency_cm-1": 3473, "optical_frequencies_at_gamma_cm-1": [43, 67, 68, 84, 85, 106, 107, 116, 132, 139, 158, 175, 193, 195, 227, 246, 264, 278, 301, 361, 400, 483, 555, 597, 617, 618, 632, 634, 820, 948, 1004, 1033, 1071, 1082, 1158, 1191, 1282, 1287, 1317, 1347, 1348, 1393, 1437, 1485, 1502, 1636, 1667, 2076, 2088, 2984, 2995, 3040, 3063, 3381, 3382, 3465, 3468], "highest_longitudinal_frequency_at_gamma_cm-1": 3473, "frequencies_at_zone_boundary_cm-1": {"q = (1/2, 0, 0)": [31, 42, 48, 63, 73, 76, 92, 97, 114, 121, 126, 128, 146, 165, 173, 191, 194, 229, 243, 271, 283, 294, 359, 402, 470, 579, 590, 616, 620, 634, 634, 819, 949, 1003, 1036, 1066, 1080, 1142, 1195, 1279, 1304, 1318, 1346, 1347, 1396, 1430, 1484, 1503, 1637, 1667, 2086, 2167, 2984, 2995, 3040, 3063, 3383, 3386, 3465, 3470], "q = (0, 0, 1/2)": [33, 35, 40, 54, 62, 81, 88, 93, 116, 118, 130, 143, 153, 158, 172, 180, 182, 232, 242, 270, 276, 298, 363, 398, 482, 558, 598, 616, 620, 632, 634, 818, 948, 1015, 1029, 1062, 1082, 1158, 1204, 1281, 1289, 1318, 1347, 1348, 1392, 1438, 1485, 1502, 1646, 1660, 2079, 2094, 2984, 2996, 3040, 3063, 3381, 3384, 3465, 3470], "q = (1/2, 1/2, 0)": [33, 41, 50, 58, 76, 85, 89, 100, 104, 107, 123, 148, 165, 165, 168, 185, 193, 230, 249, 275, 280, 288, 363, 399, 471, 581, 595, 619, 620, 633, 639, 818, 949, 1003, 1035, 1066, 1079, 1141, 1194, 1279, 1304, 1318, 1346, 1347, 1396, 1431, 1487, 1502, 1637, 1667, 2096, 2128, 2984, 2995, 3040, 3063, 3382, 3385, 3465, 3470], "q = (0, 1/2, 0)": [34, 41, 42, 63, 74, 75, 92, 101, 102, 115, 129, 144, 150, 154, 171, 172, 183, 220, 247, 265, 280, 303, 359, 402, 482, 556, 595, 617, 618, 633, 634, 820, 948, 1004, 1042, 1076, 1081, 1161, 1192, 1282, 1287, 1318, 1347, 1349, 1393, 1438, 1487, 1502, 1636, 1668, 2078, 2087, 2984, 2996, 3040, 3063, 3384, 3385, 3465, 3468], "q = (0, 1/2, 1/2)": [36, 41, 51, 69, 69, 77, 103, 104, 113, 115, 129, 142, 144, 155, 165, 179, 196, 223, 243, 270, 274, 298, 361, 400, 483, 552, 595, 617, 619, 632, 634, 817, 950, 1018, 1028, 1061, 1081, 1158, 1197, 1280, 1290, 1318, 1347, 1348, 1392, 1438, 1490, 1502, 1648, 1660, 2083, 2087, 2984, 2996, 3040, 3063, 3384, 3385, 3465, 3468], "q = (1/2, 0, 1/2)": [44, 47, 52, 65, 68, 75, 97, 108, 111, 130, 133, 152, 154, 158, 160, 180, 188, 220, 247, 271, 287, 294, 358, 403, 472, 580, 590, 618, 618, 633, 634, 818, 950, 1000, 1036, 1069, 1080, 1141, 1194, 1280, 1301, 1318, 1346, 1347, 1396, 1432, 1485, 1503, 1647, 1658, 2109, 2111, 2984, 2995, 3040, 3063, 3381, 3388, 3465, 3470], "q = (1/2, 1/2, 1/2)": [46, 50, 51, 58, 73, 75, 96, 104, 116, 117, 139, 153, 157, 162, 163, 181, 193, 229, 241, 273, 279, 295, 360, 403, 472, 588, 588, 617, 622, 633, 636, 817, 950, 999, 1038, 1069, 1080, 1141, 1191, 1280, 1305, 1318, 1346, 1347, 1396, 1431, 1489, 1502, 1647, 1658, 2092, 2114, 2984, 2996, 3040, 3063, 3381, 3386, 3465, 3469]}, "dispersion_cm-1": {"(ζ, 0, 0)": {"ζ = 0": [0, 0, 0, 43, 67, 68, 85, 91, 106, 116, 122, 132, 149, 158, 177, 193, 199, 227, 246, 264, 280, 301, 361, 400, 483, 556, 597, 617, 618, 632, 635, 820, 948, 1004, 1037, 1072, 1082, 1159, 1191, 1282, 1287, 1317, 1347, 1348, 1393, 1437, 1485, 1503, 1637, 1667, 2076, 2168, 2984, 2995, 3040, 3063, 3383, 3386, 3465, 3469], "ζ = 1/4*": [24, 24, 45, 59, 66, 68, 90, 94, 109, 114, 129, 133, 147, 157, 176, 190, 199, 227, 245, 267, 282, 297, 361, 400, 476, 566, 595, 616, 619, 633, 635, 820, 948, 1004, 1036, 1069, 1081, 1149, 1194, 1280, 1296, 1318, 1346, 1348, 1394, 1434, 1484, 1503, 1637, 1667, 2081, 2167, 2984, 2995, 3040, 3063, 3383, 3386, 3465, 3470], "ζ = 1/2": [31, 42, 48, 63, 73, 76, 92, 97, 114, 121, 126, 128, 146, 165, 173, 191, 194, 229, 243, 271, 283, 294, 359, 402, 470, 579, 590, 616, 620, 634, 634, 819, 949, 1003, 1036, 1066, 1080, 1142, 1195, 1279, 1304, 1318, 1346, 1347, 1396, 1430, 1484, 1503, 1637, 1667, 2086, 2167, 2984, 2995, 3040, 3063, 3383, 3386, 3465, 3470]}, "(0, ζ, 0)": {"ζ = 0": [0, 0, 0, 43, 67, 69, 85, 86, 106, 115, 116, 132, 151, 158, 176, 193, 198, 227, 246, 264, 280, 301, 361, 400, 483, 557, 597, 617, 618, 632, 635, 821, 948, 1004, 1042, 1079, 1082, 1161, 1191, 1283, 1287, 1317, 1347, 1348, 1393, 1437, 1485, 1503, 1636, 1667, 2076, 2088, 2984, 2997, 3040, 3063, 3383, 3385, 3465, 3469], "ζ = 1/4*": [20, 31, 42, 50, 69, 71, 87, 92, 106, 111, 125, 136, 144, 161, 174, 181, 192, 224, 246, 265, 280, 302, 360, 401, 483, 556, 596, 617, 618, 633, 634, 821, 948, 1004, 1042, 1077, 1081, 1161, 1192, 1282, 1287, 1317, 1347, 1349, 1393, 1438, 1486, 1502, 1636, 1667, 2077, 2088, 2984, 2997, 3040, 3063, 3383, 3385, 3465, 3468], "ζ = 1/2": [34, 41, 42, 63, 74, 75, 92, 101, 102, 115, 129, 144, 150, 154, 171, 172, 183, 220, 247, 265, 280, 303, 359, 402, 482, 556, 595, 617, 618, 633, 634, 820, 948, 1004, 1042, 1076, 1081, 1161, 1192, 1282, 1287, 1318, 1347, 1349, 1393, 1438, 1487, 1502, 1636, 1668, 2078, 2087, 2984, 2996, 3040, 3063, 3384, 3385, 3465, 3468]}, "(0, 0, ζ)": {"ζ = 0": [0, 0, 0, 43, 67, 75, 85, 86, 106, 116, 128, 132, 141, 158, 178, 193, 198, 230, 246, 264, 278, 301, 361, 402, 483, 560, 597, 617, 618, 632, 635, 820, 948, 1004, 1038, 1072, 1082, 1159, 1191, 1282, 1287, 1317, 1347, 1348, 1393, 1437, 1485, 1503, 1638, 1667, 2076, 2105, 2984, 2995, 3040, 3063, 3382, 3383, 3465, 3469], "ζ = 1/4*": [21, 25, 42, 45, 64, 77, 86, 96, 105, 113, 132, 135, 144, 160, 172, 190, 192, 231, 245, 266, 279, 299, 362, 400, 482, 559, 597, 617, 619, 632, 635, 819, 948, 1008, 1035, 1067, 1082, 1158, 1198, 1281, 1288, 1317, 1347, 1348, 1392, 1438, 1485, 1503, 1642, 1664, 2077, 2100, 2984, 2995, 3040, 3063, 3381, 3383, 3465, 3469], "ζ = 1/2": [33, 35, 40, 54, 62, 81, 88, 93, 116, 118, 130, 143, 153, 158, 172, 180, 182, 232, 242, 270, 276, 298, 363, 398, 482, 558, 598, 616, 620, 632, 634, 818, 948, 1015, 1029, 1062, 1082, 1158, 1204, 1281, 1289, 1318, 1347, 1348, 1392, 1438, 1485, 1502, 1646, 1660, 2079, 2094, 2984, 2996, 3040, 3063, 3381, 3384, 3465, 3470]}}, "density_of_states": {"bin_width_cm-1": 200, "percent_of_modes": [28, 11, 6, 7, 3, 10, 10, 5, 3, 0, 3, 0, 0, 0, 3, 3, 3, 3]}, "mean_frequency_cm-1": 1035, "mean_frequency_by_element_cm-1": {"Ag": 81, "C": 827, "N": 620, "H": 1740}, "debye_temperature_of_the_mean_frequency_K": 1985, "widest_gap_cm-1": 816, "branch_groups": [{"branches": 17, "range_cm-1": [0, 206], "kinetic_energy_percent": {"N": 56, "Ag": 33}}, {"branches": 2, "range_cm-1": [220, 249], "kinetic_energy_percent": {"C": 43, "N": 28, "H": 27}}, {"branches": 3, "range_cm-1": [264, 303], "kinetic_energy_percent": {"N": 67, "H": 14, "C": 12}}, {"branches": 1, "range_cm-1": [357, 364], "kinetic_energy_percent": {"N": 64, "H": 22}}, {"branches": 1, "range_cm-1": [398, 403], "kinetic_energy_percent": {"N": 59, "H": 31}}, {"branches": 1, "range_cm-1": [470, 483], "kinetic_energy_percent": {"N": 44, "H": 41, "C": 15}}, {"branches": 2, "range_cm-1": [552, 598], "kinetic_energy_percent": {"H": 69, "N": 29}}, {"branches": 2, "range_cm-1": [616, 622], "kinetic_energy_percent": {"N": 97}}, {"branches": 2, "range_cm-1": [632, 639], "kinetic_energy_percent": {"N": 98}}, {"branches": 1, "range_cm-1": [817, 821], "kinetic_energy_percent": {"H": 91}}, {"branches": 1, "range_cm-1": [948, 950], "kinetic_energy_percent": {"H": 48, "C": 44}}, {"branches": 1, "range_cm-1": [999, 1018], "kinetic_energy_percent": {"H": 75, "C": 23}}, {"branches": 1, "range_cm-1": [1028, 1044], "kinetic_energy_percent": {"N": 42, "C": 30, "H": 28}}, {"branches": 2, "range_cm-1": [1061, 1082], "kinetic_energy_percent": {"H": 49, "C": 32, "N": 19}}, {"branches": 1, "range_cm-1": [1141, 1162], "kinetic_energy_percent": {"H": 95}}, {"branches": 1, "range_cm-1": [1191, 1204], "kinetic_energy_percent": {"H": 64, "C": 26, "N": 10}}, {"branches": 2, "range_cm-1": [1279, 1305], "kinetic_energy_percent": {"H": 74, "C": 18}}, {"branches": 1, "range_cm-1": [1317, 1318], "kinetic_energy_percent": {"H": 90}}, {"branches": 2, "range_cm-1": [1342, 1352], "kinetic_energy_percent": {"N": 100}}, {"branches": 1, "range_cm-1": [1392, 1396], "kinetic_energy_percent": {"H": 78, "C": 17}}, {"branches": 1, "range_cm-1": [1430, 1438], "kinetic_energy_percent": {"H": 65, "C": 32}}, {"branches": 1, "range_cm-1": [1484, 1490], "kinetic_energy_percent": {"H": 94}}, {"branches": 1, "range_cm-1": [1502, 1503], "kinetic_energy_percent": {"H": 92}}, {"branches": 1, "range_cm-1": [1636, 1648], "kinetic_energy_percent": {"H": 93}}, {"branches": 1, "range_cm-1": [1658, 1668], "kinetic_energy_percent": {"H": 93}}, {"branches": 2, "range_cm-1": [2075, 2168], "kinetic_energy_percent": {"N": 100}}, {"branches": 1, "range_cm-1": [2984, 2984], "kinetic_energy_percent": {"H": 94}}, {"branches": 1, "range_cm-1": [2995, 2997], "kinetic_energy_percent": {"H": 94}}, {"branches": 1, "range_cm-1": [3040, 3040], "kinetic_energy_percent": {"H": 91}}, {"branches": 1, "range_cm-1": [3063, 3063], "kinetic_energy_percent": {"H": 91}}, {"branches": 2, "range_cm-1": [3381, 3391], "kinetic_energy_percent": {"H": 95}}, {"branches": 2, "range_cm-1": [3465, 3473], "kinetic_energy_percent": {"H": 93}}], "zero_point_energy_meV_per_atom": 192.5, "vibrational_free_energy_meV_per_atom": {"50 K": 192, "100 K": 190, "200 K": 181, "298 K": 167, "600 K": 102, "1000 K": -23}, "vibrational_entropy_J_per_K_mol_atoms": {"50 K": 2.3, "100 K": 5.8, "200 K": 11.4, "298 K": 15.6, "600 K": 25.4, "1000 K": 34.6}, "isochoric_heat_capacity_J_per_K_mol_atoms": {"50 K": 3.6, "100 K": 6.5, "200 K": 9.6, "298 K": 11.7, "600 K": 16.4, "1000 K": 19.8}, "isochoric_specific_heat_at_298_K_J_per_g_K": 0.65, "mean_on_site_force_constant_N_per_m": {"Ag": 73, "C": 824, "N": 683, "H": 248}, "rms_displacement_along_one_axis_at_298_K_Å": {"Ag": 0.166, "C": 0.138, "N": 0.156, "H": 0.201}, "rms_displacement_along_one_axis_at_0_K_Å": {"Ag": 0.053, "C": 0.068, "N": 0.074, "H": 0.137}, "rms_displacement_by_axis_at_298_K_Å": {"Ag": {"a": 0.169, "b": 0.162, "c": 0.167}, "C": {"a": 0.128, "b": 0.145, "c": 0.149}, "N": {"a": 0.138, "b": 0.169, "c": 0.163}, "H": {"a": 0.192, "b": 0.21, "c": 0.206}}}, "ground_state": {"method": "r²SCAN+rVV10", "program": "dft", "energy_above_hull_meV_per_atom": 302, "magnetic_order": "none"}, "notes_on_the_results": {"notes": ["The zone's boundary is listed only where a wave doubles the cell. The softest mode there has 92% of its kinetic energy on Ag, and moves the atoms mostly along c. Ag moves furthest.", "The remaining notes are on the crystal's structure and ground state.", "Its volume ends 10% smaller than in the measured structure from which it began."]}, "run_times": {"this_property": ["r²SCAN+rVV10 single point, 271 runs: from 6 s (20 atoms, 96 k-points) to 20 s (40 atoms, 48 k-points) on 16 vCPUs (AMD EPYC), summing to 59 min.", "r²SCAN DFPT permittivity and Born charges with their ground state (20 atoms, 48 k-points, further k-points of its own for the field's response): 13 s on 16 vCPUs (AMD EPYC).", "phonopy, phonon spectrum and thermal properties from given force constants (20 atoms): 12 s on 4 vCPUs (AMD EPYC).", "phonopy, phonon density of states from given force constants (20 atoms): 6 s on 4 vCPUs (AMD EPYC).", "phonopy, phonon dispersion from given force constants (20 atoms): 2 s on 4 vCPUs (AMD EPYC).", "Together these used 16 vCPU-hours."]}}